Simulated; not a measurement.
{"material": "amorphous B₀.₇Hf₀.₃O₁.₆₅ on 4H-SiC", "family": "amorphous insulators on GaN and silicon carbide", "design": {"channel": "4H-SiC", "host": "B", "guest": "Hf", "share": 0.3, "nitrogen": 0}, "what": "one cell of amorphous B₀.₇Hf₀.₃O₁.₆₅", "formula": "Hf13B30O71", "method": "Quenched from the melt with the learned potential PET-MAD, which also gave the vibrations, and relaxed with its cell in r²SCAN (our DFT code). The gap with vibrations is from one snapshot, so its difference from the gap at rest is noisy. A gap is at Γ. It passes over one filled level for every 20 anions, and up to as many empty ones that are spread over fewer than ten atoms. The optical permittivity is from r²SCAN in VASP.", "check_against_measurements": {"summary": "Barriers for holes were compared with 18 photoemission values from three groups, mostly of simple oxides on GaN. A change of insulator within one group's values was 0.63 eV off, against 1.03 eV for predicting no change, but among the metal oxides alone it was hardly better than predicting no change. Barriers for electrons failed the same check (1.6 eV off, no better than no change), and oxynitrides, the interface's own dipole and the other properties are unchecked.", "properties": {"barrier for holes": {"bar": "missed, with an error in a change of 0.63 eV, where 0.5 was allowed and predicting no change gives 1.03", "least_change_taken_as_resolved": "0.65 eV"}}, "failed": {"barrier for electrons": "an error in a change of 1.63 eV, against a bar of 0.50 and 1.60 for predicting no change"}}, "known_limit": "Against 12 measured cases on GaN and SiC, ten of this method's conduction edges were within about 0.8 eV, as often high as low. MgO's was about 3 eV too low, and that of an oxide of Al and Ti 1.5 eV too high. So a change in the barrier for electrons between insulators was no better than predicting none.", "caveats": ["By our own rule, a cell is partly crystallised if its cations' strongest Bragg peak is over half a perfect crystal's. Glassy ones have 0.15 to 0.4 of it, and some lie between.", "The hybrid's gaps of these glasses can miss those of real films by about 2 eV either way. Silica's is 9.9 eV against a measured 8.9 (Afanas'ev and Stesmans, 2000), and MgO's barriers on GaN are 2.3 eV for holes and 0.1 for electrons, against a measured 1.2 and 2.8 (Supardan and colleagues, 2019)."], "quench_ps": 13.8, "partly_crystallised": false, "density_g_cm3": 3.807, "optical_permittivity_zz": 2.475, "gap_ev": {"r2scan": 5.376, "hse06": 6.599, "dielectric_dependent_pbe0": 8.99, "dielectric_dependent_pbe0_with_vibrations": 8.178}, "cations": {"B": {"anions_around": 3.033, "median_bond_angstrom": 1.367}, "Hf": {"anions_around": 6.0, "median_bond_angstrom": 2.071}}, "largest_force_left_ev_angstrom": 0.044, "structure_from_learned_potential": {"lattice_angstrom": [[11.891, 0.0, 0.0], [0.0, 11.891, 0.0], [0.0, 0.0, 11.891]], "sites_fractional": [["B", 0.4493, 0.2352, 0.3862], ["O", 0.8001, 0.2892, 0.9877], ["O", 0.6435, 0.6282, 0.0493], ["O", 0.575, 0.2207, 0.8738], ["O", 0.7014, 0.4426, 0.0797], ["O", 0.8681, 0.973, 0.2593], ["B", 0.8749, 0.7656, 0.1462], ["B", 0.8411, 0.0791, 0.3], ["O", 0.43, 0.0571, 0.1211], ["Hf", 0.6557, 0.6246, 0.2508], ["O", 0.4299, 0.6997, 0.8998], ["O", 0.1298, 0.7515, 0.9873], ["Hf", 0.4456, 0.6111, 0.0454], ["Hf", 0.7311, 0.7796, 0.9869], ["O", 0.1468, 0.2396, 0.9189], ["O", 0.728, 0.5733, 0.7011], ["O", 0.627, 0.083, 0.002], ["Hf", 0.1766, 0.4846, 0.1525], ["O", 0.7729, 0.9359, 0.0134], ["O", 0.6, 0.5616, 0.3986], ["B", 0.5359, 0.6263, 0.4754], ["B", 0.1719, 0.9558, 0.29], ["O", 0.4527, 0.2474, 0.1349], ["O", 0.2715, 0.4679, 0.2826], ["B", 0.6906, 0.5277, 0.005], ["B", 0.3988, 0.6566, 0.7972], ["O", 0.4231, 0.606, 0.4667], ["O", 0.5859, 0.6981, 0.5482], ["O", 0.7845, 0.2613, 0.4444], ["O", 0.9032, 0.1728, 0.3055], ["O", 0.5896, 0.7664, 0.3024], ["O", 0.2922, 0.1694, 0.0315], ["O", 0.6948, 0.8918, 0.6941], ["O", 0.6436, 0.9852, 0.1679], ["B", 0.6995, 0.0048, 0.7081], ["B", 0.4482, 0.457, 0.8408], ["O", 0.8792, 0.7166, 0.0433], ["O", 0.7674, 0.7728, 0.193], ["O", 0.7831, 0.8494, 0.4433], ["B", 0.3861, 0.1644, 0.0962], ["B", 0.0538, 0.6021, 0.2964], ["O", 0.2821, 0.5919, 0.0803], ["Hf", 0.5845, 0.1501, 0.1835], ["O", 0.0683, 0.5547, 0.9951], ["O", 0.0343, 0.6227, 0.4036], ["O", 0.8085, 0.5492, 0.2704], ["B", 0.9709, 0.921, 0.2397], ["B", 0.3255, 0.066, 0.3802], ["O", 0.2143, 0.3504, 0.0674], ["O", 0.3947, 0.9785, 0.4074], ["B", 0.7351, 0.3309, 0.0728], ["B", 0.0155, 0.5752, 0.7678], ["B", 0.011, 0.4679, 0.937], ["Hf", 0.0508, 0.7052, 0.544], ["O", 0.7265, 0.5194, 0.8972], ["B", 0.2482, 0.7667, 0.6845], ["O", 0.3518, 0.1769, 0.4019], ["O", 0.0039, 0.5085, 0.2424], ["B", 0.0748, 0.6626, 0.9417], ["B", 0.6641, 0.972, 0.0455], ["B", 0.8808, 0.8234, 0.4937], ["O", 0.2151, 0.852, 0.281], ["B", 0.6249, 0.1175, 0.8901], ["O", 0.1326, 0.6462, 0.2271], ["O", 0.5449, 0.1789, 0.3466], ["O", 0.1871, 0.8337, 0.7549], ["O", 0.0912, 0.0489, 0.8864], ["O", 0.7316, 0.0773, 0.3349], ["O", 0.5889, 0.976, 0.4504], ["O", 0.8725, 0.7437, 0.583], ["O", 0.0221, 0.5838, 0.6575], ["O", 0.9757, 0.3797, 0.9993], ["O", 0.7372, 0.0735, 0.6243], ["O", 0.5027, 0.5534, 0.2014], ["O", 0.9552, 0.1926, 0.9167], ["O", 0.7259, 0.7132, 0.8317], ["B", 0.4799, 0.9902, 0.4842], ["O", 0.5856, 0.8765, 0.0068], ["Hf", 0.7132, 0.7362, 0.6427], ["Hf", 0.4169, 0.9161, 0.0265], ["Hf", 0.6867, 0.897, 0.3151], ["O", 0.5433, 0.2027, 0.5725], ["O", 0.6651, 0.0482, 0.8106], ["O", 0.8891, 0.3661, 0.3074], ["Hf", 0.6739, 0.1431, 0.4892], ["O", 0.7006, 0.2621, 0.1557], ["O", 0.3477, 0.7187, 0.7164], ["O", 0.9875, 0.8489, 0.4687], ["O", 0.9942, 0.4751, 0.8246], ["O", 0.4416, 0.1612, 0.7386], ["O", 0.0327, 0.6695, 0.8355], ["O", 0.2422, 0.9122, 0.0615], ["B", 0.7271, 0.5959, 0.8098], ["B", 0.9118, 0.2866, 0.9648], ["O", 0.204, 0.744, 0.581], ["O", 0.3975, 0.7697, 0.1156], ["Hf", 0.2276, 0.7637, 0.1406], ["O", 0.0631, 0.9812, 0.2579], ["B", 0.0661, 0.1578, 0.9058], ["O", 0.3512, 0.9504, 0.8823], ["B", 0.8548, 0.2689, 0.3561], ["B", 0.2195, 0.2552, 0.006], ["Hf", 0.4235, 0.4944, 0.3439], ["B", 0.8921, 0.4745, 0.2769], ["O", 0.4525, 0.0259, 0.5917], ["O", 0.4185, 0.5446, 0.7708], ["O", 0.447, 0.3523, 0.793], ["O", 0.2265, 0.0495, 0.3275], ["B", 0.4779, 0.1312, 0.6345], ["O", 0.4551, 0.3469, 0.4009], ["O", 0.9686, 0.8151, 0.1938], ["Hf", 0.1907, 0.9168, 0.8961], ["B", 0.4889, 0.2468, 0.8012], ["O", 0.4704, 0.4755, 0.9518]]}, "structure_after_r2scan": {"lattice_angstrom": [[12.085, 0.106, -0.257], [0.106, 11.793, -0.162], [-0.257, -0.162, 11.581]], "sites_fractional": [["B", 0.4619, 0.233, 0.3885], ["O", 0.7913, 0.2762, 0.9999], ["O", 0.6388, 0.6325, 0.0496], ["O", 0.5703, 0.2327, 0.8821], ["O", 0.7053, 0.4498, 0.0762], ["O", 0.8717, 0.9672, 0.2646], ["B", 0.8753, 0.7628, 0.1471], ["B", 0.8495, 0.0705, 0.3196], ["O", 0.4239, 0.0467, 0.0974], ["Hf", 0.6641, 0.6195, 0.2548], ["O", 0.434, 0.7145, 0.91], ["O", 0.1179, 0.7418, 0.9844], ["Hf", 0.4414, 0.6075, 0.0544], ["Hf", 0.7206, 0.7827, 0.9902], ["O", 0.1221, 0.2268, 0.9112], ["O", 0.769, 0.5872, 0.6984], ["O", 0.6232, 0.0899, 0.0096], ["Hf", 0.1796, 0.4807, 0.1531], ["O", 0.7642, 0.9382, 0.0233], ["O", 0.6119, 0.5633, 0.4059], ["B", 0.5496, 0.6298, 0.485], ["B", 0.1723, 0.9607, 0.2888], ["O", 0.4233, 0.2392, 0.1347], ["O", 0.2843, 0.4678, 0.2825], ["B", 0.6888, 0.534, 0.9998], ["B", 0.4068, 0.6723, 0.7993], ["O", 0.4386, 0.6073, 0.4768], ["O", 0.5983, 0.7053, 0.5595], ["O", 0.7784, 0.274, 0.4377], ["O", 0.8935, 0.1714, 0.3021], ["O", 0.5979, 0.7642, 0.3029], ["O", 0.268, 0.1527, 0.0261], ["O", 0.7184, 0.9086, 0.6986], ["O", 0.6461, 0.9973, 0.1839], ["B", 0.712, 0.0219, 0.7164], ["B", 0.4535, 0.467, 0.831], ["O", 0.8708, 0.7148, 0.0391], ["O", 0.7731, 0.7712, 0.1991], ["O", 0.785, 0.8256, 0.4638], ["B", 0.366, 0.1499, 0.0873], ["B", 0.0589, 0.6046, 0.3003], ["O", 0.2801, 0.5846, 0.0755], ["Hf", 0.5666, 0.1575, 0.1721], ["O", 0.059, 0.5447, 0.9909], ["O", 0.0412, 0.6358, 0.4077], ["O", 0.8181, 0.5501, 0.2771], ["B", 0.9733, 0.9181, 0.2427], ["B", 0.3331, 0.0686, 0.3711], ["O", 0.1976, 0.3403, 0.0636], ["O", 0.4029, 0.9793, 0.3948], ["B", 0.7256, 0.3333, 0.0755], ["B", 0.0138, 0.5676, 0.7565], ["B", 0.0028, 0.4576, 0.9244], ["Hf", 0.0678, 0.7188, 0.5555], ["O", 0.7235, 0.5265, 0.8898], ["B", 0.2549, 0.7634, 0.6695], ["O", 0.3636, 0.1793, 0.3944], ["O", 0.0099, 0.5066, 0.2483], ["B", 0.0583, 0.6531, 0.9393], ["B", 0.659, 0.9771, 0.0566], ["B", 0.8922, 0.8259, 0.5091], ["O", 0.2153, 0.8553, 0.2803], ["B", 0.6223, 0.1285, 0.8974], ["O", 0.1348, 0.6434, 0.2275], ["O", 0.5557, 0.1746, 0.3457], ["O", 0.1648, 0.8044, 0.7323], ["O", 0.0694, 0.0331, 0.8749], ["O", 0.7645, 0.0544, 0.3887], ["O", 0.5936, 0.9755, 0.4551], ["O", 0.9025, 0.7661, 0.6131], ["O", 0.0435, 0.5807, 0.6492], ["O", 0.9562, 0.3757, 0.9842], ["O", 0.7478, 0.0964, 0.6392], ["O", 0.5089, 0.5477, 0.2047], ["O", 0.9351, 0.1799, 0.911], ["O", 0.7075, 0.7209, 0.8275], ["B", 0.4852, 0.9889, 0.4804], ["O", 0.5788, 0.8849, 0.0159], ["Hf", 0.7353, 0.7524, 0.6405], ["Hf", 0.4057, 0.8951, 0.0054], ["Hf", 0.6941, 0.8949, 0.3255], ["O", 0.5401, 0.2004, 0.575], ["O", 0.6645, 0.0609, 0.8164], ["O", 0.898, 0.3644, 0.3083], ["Hf", 0.6798, 0.1568, 0.4977], ["O", 0.6749, 0.2768, 0.1571], ["O", 0.3554, 0.7405, 0.7215], ["O", 0.9885, 0.8556, 0.468], ["O", 0.9969, 0.4638, 0.8077], ["O", 0.4409, 0.1646, 0.7404], ["O", 0.0078, 0.6621, 0.8328], ["O", 0.2359, 0.9008, 0.0492], ["B", 0.7343, 0.6048, 0.8039], ["B", 0.8961, 0.2782, 0.961], ["O", 0.2292, 0.7414, 0.5564], ["O", 0.392, 0.7661, 0.1219], ["Hf", 0.2246, 0.7596, 0.1404], ["O", 0.0623, 0.9835, 0.2606], ["B", 0.0436, 0.1439, 0.8969], ["O", 0.3229, 0.9338, 0.8627], ["B", 0.8517, 0.2722, 0.3534], ["B", 0.1974, 0.2419, 0.0011], ["Hf", 0.4344, 0.4938, 0.3499], ["B", 0.9015, 0.4742, 0.2816], ["O", 0.4527, 0.0239, 0.5894], ["O", 0.4278, 0.5609, 0.766], ["O", 0.4546, 0.3635, 0.7749], ["O", 0.2302, 0.0558, 0.3217], ["B", 0.4764, 0.1299, 0.6346], ["O", 0.4705, 0.3458, 0.4052], ["O", 0.9717, 0.8115, 0.1924], ["Hf", 0.1689, 0.899, 0.8838], ["B", 0.4891, 0.2559, 0.7985], ["O", 0.4713, 0.4787, 0.9472]]}, "run_times": ["r²SCAN and HSE06 on the channel's crystal in our DFT code (8 atoms): 8 s on 16 vCPUs (Intel Xeon).", "melt, quench and vibrations of the glass with PET-MAD, 6 runs (114 atoms): 2,106 to 2,471 s each on 4 vCPUs (AMD EPYC).", "r²SCAN relaxation of the glass in our DFT code, 6 runs (114 atoms): 298 to 547 s each on 16 vCPUs (AMD EPYC).", "levels of the glass in our DFT code, once with HSE06 and twice with dielectric-dependent PBE0, 6 runs (114 atoms): 301 to 802 s each on 16 vCPUs (AMD EPYC, Intel Xeon).", "melt and quench of the insulator on the channel with PET-MAD, 10 runs (286 atoms): 1,224 to 2,469 s each on 16 vCPUs (AMD EPYC).", "r²SCAN relaxation of the stack in our DFT code, 10 runs (382 atoms): 281 to 512 s each on 16 vCPUs (Intel Xeon)."]}